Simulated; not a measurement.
{"formula": "SrCaMnGaO5", "space_group": "C2", "property": "lattice thermal conductivity", "of": {"temperature_K": 300}, "method": {"name": "the phonons' Boltzmann equation with three-phonon, four-phonon and isotope scattering but none by spins, and wave-like tunnelling between branches, on forces from r²SCAN+U", "program": "The DFT code, phono3py 4.13 and FourPhonon 1.3, with our own scripts for the force constants", "known_error": "In our test of r²SCAN near 300 K on 44 crystals that are bonded in three dimensions, it lay typically 13% above single crystals' measured values and 50% above polycrystals', and one in ten was off by a factor of 2. None of those was a metal or a magnet, or held hydrogen."}, "notes": ["Sr and Ca are ordered here on sites with like surroundings, over which a real sample may mix them at random. The conductivity is the ordered model's. Scattering by disorder is left out, so the disordered alloy's may be several times lower, above all where it mixes unlike masses.", "The conductivity is a mean over directions, for the perfect lattice as it is at 0 K, whether or not that survives to this temperature.", "The force constants were fitted to the forces in 142 randomly displaced supercells, with Born charges found by perturbation theory with PBEsol+U, on the crystal as relaxed in that, with a U of 3.9 eV on Mn.", "The forces are those of the ferrimagnetic state that was calculated, at 0 K. Heat that the spins carry is left out, and so is their scattering of phonons. That scattering would lower the lattice's part, above all where the spins are disordered. In our test at 300 K, MnF₂, MnO and MnTe, and NiO and Fe₂O₃ with a U, came out at 0.7 to 1.4 times their measured conductivities, but Cr₂O₃ at 3.4 times.", "The strongest bonds set the cubic forces' share, which says little of a loosely held atom.", "The carriers' medians are weighted by the heat that each mode carries, and that of the free path needn't be the product of the other two. These medians follow whichever modes still carry the heat, so more scattering can raise them.", "Branches are counted from the lowest at each wavevector.", "The phonons' mesh has 378 wavevectors, and a listed mode's share of the heat is that of all its equivalent wavevectors together. The modes nearest Γ also stand for the longer waves that the mesh misses, so their shares, and those of the lowest frequencies, depend on the mesh.", "Tunnelling between branches is in the conductivity, and is left out of the shares of the heat and of the medians.", "An element's sites are numbered in the order in which the structure lists them.", "The heat capacity and the diffusivity too are the vibrations' alone.", "Wavevectors q are in the reciprocal axes of the conventional cell.", "The remaining notes are on the crystal's structure and ground state.", "In our tests on oxides, the gap in r²SCAN with a U missed measured ones by 0.5 eV on average, and was about as often too wide as too narrow.", "r²SCAN+U can choose the wrong magnetic order, or give one to a crystal that really has none."], "caution": "The crystal's structure or ground state is in some doubt; see the notes after the results.", "structure": {"cell": {"a": 16.668, "b": 5.318, "c": 5.486, "beta": 108.98}, "sites": [["Sr", "4c", 0.1153, 0, 0.0989], ["Ca", "4c", 0.1075, 0.5091, 0.6303], ["Mn", "2a", 0, 0.497, 0], ["Mn", "2b", 0, 0.9973, 0.5], ["Ga", "4c", 0.2498, 0.0369, 0.6825], ["O", "4c", 0.0076, 0.2517, 0.2631], ["O", "4c", 0.0076, 0.7443, 0.258], ["O", "4c", 0.1441, 0.9514, 0.6841], ["O", "4c", 0.1464, 0.4844, 0.076], ["O", "4c", 0.2398, 0.3871, 0.6173]], "relaxed_in": "r²SCAN+U (U = 1.7 eV on Mn)", "starting_structure": "a calculated one from the Materials Project"}, "values": {"conductivity_W_per_m_K": 3.6, "conductivity_by_axis_W_per_m_K": {"a": 3.2, "b": 4.0, "c": 3.7}, "isotopically_pure_conductivity_W_per_m_K": 3.6, "conductivity_in_100_nm_grains_W_per_m_K": 2.7, "conductivity_by_axis_within_one_100_nm_grain_W_per_m_K": {"a": 2.4, "b": 3.0, "c": 2.7}, "frequency_below_which_heat_is_carried_in_100_nm_grains_cm-1": {"50%": 72, "90%": 312}, "percent_of_heat_by_the_lowest_three_branches_in_100_nm_grains": 67, "lattice_thermal_diffusivity_mm2_per_s": 1.4, "isochoric_heat_capacity_MJ_per_m3_K": 2.6, "heat_carriers": {"median_free_path_nm": 35, "median_speed_km_per_s": 3.4, "median_lifetime_ps": 8.3, "percent_of_heat_capacity_that_carries_half_the_heat": 0.41}, "frequency_below_which_heat_is_carried_cm-1": {"50%": 62, "90%": 246}, "percent_of_heat_by_frequency_cm-1": {"0 to 50": 38, "50 to 100": 39, "100 to 150": 7, "150 to 200": 3, "200 to 250": 3, "250 to 300": 2, "300 to 350": 1, "350 to 400": 2, "over 400": 4}, "percent_of_heat_by_branch": {"1": 24, "2": 29, "3": 23, "4": 3, "5": 2, "6": 1, "7 to 54": 19}, "modes_that_carry_the_most_heat": [{"branch": 3, "at": "q = (0, 1/9, 0)", "equivalent_wavevectors": 2, "frequency_cm-1": 48, "speed_km_per_s": 6.5, "lifetime_ps": 17, "percent_of_heat": 3.7}, {"branch": 3, "at": "q = (1/3, 1/9, 0)", "equivalent_wavevectors": 4, "frequency_cm-1": 65, "speed_km_per_s": 6.2, "lifetime_ps": 8.4, "percent_of_heat": 2.9}, {"branch": 1, "at": "q = (0, 1/9, 0)", "equivalent_wavevectors": 2, "frequency_cm-1": 25, "speed_km_per_s": 3.6, "lifetime_ps": 43, "percent_of_heat": 2.9}, {"branch": 3, "at": "q = (1/3, 0, −1/7)", "equivalent_wavevectors": 2, "frequency_cm-1": 63, "speed_km_per_s": 6.1, "lifetime_ps": 12, "percent_of_heat": 2.8}, {"branch": 2, "at": "q = (1/3, 0, 0)", "equivalent_wavevectors": 2, "frequency_cm-1": 28, "speed_km_per_s": 3.9, "lifetime_ps": 34, "percent_of_heat": 2.6}, {"branch": 2, "at": "q = (1/3, 1/9, 0)", "equivalent_wavevectors": 4, "frequency_cm-1": 38, "speed_km_per_s": 3.7, "lifetime_ps": 20, "percent_of_heat": 2.5}, {"branch": 1, "at": "q = (0, 0, 1/7)", "equivalent_wavevectors": 2, "frequency_cm-1": 33, "speed_km_per_s": 3.5, "lifetime_ps": 29, "percent_of_heat": 2.4}, {"branch": 3, "at": "q = (1/3, 0, 0)", "equivalent_wavevectors": 2, "frequency_cm-1": 44, "speed_km_per_s": 6.1, "lifetime_ps": 12, "percent_of_heat": 2.4}], "heat_capacity_weighted_anharmonic_linewidth_percent_of_frequency": 2.6, "cubic_forces_at_classical_thermal_displacements_percent_of_harmonic": 17, "four_phonon_percent_of_heat_carrying_phonons_scattering": 6, "tunnelling_percent_of_conductivity": 16}, "ground_state": {"method": "r²SCAN+U", "program": "dft", "energy_above_hull_meV_per_atom": 1, "magnetic_order": "ferrimagnetic"}, "notes_on_the_results": {"notes": ["The conductivity would be 5% higher without four-phonon scattering, and unchanged in the relaxation-time approximation.", "Our own correction for the longest sound waves, which phono3py's mesh samples poorly, gives 16% of the conductivity.", "The grains' walls are taken to scatter every phonon. The conductivity in grains includes 0.59 W/(m K) of tunnelling, which was calculated again with the walls' scattering added to the modes' widths. The values by axis within one grain include tunnelling.", "Tunnelling isn't calculated again for the mean values without four-phonon scattering and with one isotope of each element, but is held at 0.59 W/(m K).", "By the fitted force constants, the lowest optical mode at Γ is 116 cm⁻¹, with 38% of its kinetic energy on Sr, 34% on Ga and 23% on O (11% on O5); and the lowest mode of the waves that double the cell, at q = (0, 0, 1/2), is 61 cm⁻¹, with 50% of its kinetic energy on Sr, 20% on O and 14% on Mn (14% on Mn2). A mode can be low because its atoms are heavy, so these shares needn't show which atom is held most loosely.", "A separate calculation of its harmonic spectrum, by frozen waves, found no imaginary mode at its own wavevectors.", "The remaining notes are on the crystal's structure and ground state.", "Its opposed Mn moments are equal, as in an antiferromagnet, and it counts as ferrimagnetic only because no symmetry relates their sites.", "Against the structure on which the magnetic orders were first compared, the lowest one's relaxation strains the crystal by up to 2.4% and shifts atoms by up to 0.05 Å."]}, "run_times": {"this_property": ["Drawing of randomly displaced supercells: 3 s on 4 vCPUs (Intel Xeon).", "r²SCAN+U single point, 146 runs (spin-polarised): from 11 s (54 atoms, 6 k-points) to 2.4 min (72 atoms, 12 k-points) on 16 vCPUs, summing to 88 min.", "PBEsol+U single point, 4 runs (18 atoms, spin-polarised): from 8 s (24 k-points, light settings) to 47 s (36 k-points) on 4 vCPUs, summing to 92 s.", "PBEsol+U single point (18 atoms, 200 k-points, spin-polarised): 14 s on 16 vCPUs (AMD EPYC).", "PBEsol+U search for the lowest filling of the orbitals, 2 runs (18 atoms, 15 k-points, spin-polarised, light settings): 8 to 24 s each on 4 vCPUs.", "PBEsol+U relaxation (18 atoms, 36 k-points, spin-polarised, 5 steps): 9 s on 16 vCPUs (AMD EPYC).", "PBEsol+U single point with band energies, 3 runs (18 atoms, 200 k-points, spin-polarised): from 16 s (bands at 11 k-points) to 46 s (bands at 106 k-points) on 16 vCPUs (AMD EPYC), summing to 82 s.", "PBEsol+U DFPT permittivity and Born charges with their ground state (18 atoms, 96 k-points, further k-points of its own for the field's response, spin-polarised): 81 s on 16 vCPUs (AMD EPYC).", "phono3py and FourPhonon, phonon Boltzmann transport with three-phonon scattering and randomly sampled four-phonon processes, after a fit of force constants to given forces (18 atoms, 378 three-phonon q-points): 12 min on 16 vCPUs (AMD EPYC).", "Together these used 28 vCPU-hours."]}}